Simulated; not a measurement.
{"formula": "Mn3RhPt12", "space_group": "P4/mmm", "property": "electric field gradients and quadrupole couplings", "method": {"name": "r²SCAN", "program": "our DFT code", "known_error": "In our tests on 74 crystals, none a known magnet or with a U, 83 quadrupole couplings lay typically 10% from the measured ones, but small ones can be far off, and in four salts with nearly degenerate d orbitals Fe's Mössbauer splittings were mostly 1.6 to 3 times too large."}, "notes": ["The gradients are for atoms at rest. Vzz is the tensor's principal value of largest size. A coupling is the size of eQVzz/h, for the isotope's tabulated quadrupole moment Q (Stone, IAEA, INDC(NDS)-0833, 2021). A site's number counts its element's sites in the structure's order. The gradients are calculated with harder PAW data than usual, which can change the gradients at elements other than Pt by about a tenth.", "Spin–orbit coupling is left out, which can move the gradients at and beside Pt. In our tests it moved some heavy elements' by next to nothing, and Bi's in Bi₂Se₃ by over half.", "The remaining notes are on the crystal's structure and ground state.", "The magnetic orders were compared without spin–orbit coupling, which is strong on Rh, and can change which is lowest.", "r²SCAN can give a metal moments that are too large, or that the real one lacks, and can choose the wrong order."], "caution": "Some of these results are doubtful; see the notes after them.", "values": {"sites": {"Mn1": {"Vzz_1e21_V_per_m2": -0.13, "asymmetry": 0.0, "isotope": "55Mn", "quadrupole_coupling_size_MHz": 1.04, "highest_NQR_line_MHz": 0.311}, "Mn2": {"Vzz_1e21_V_per_m2": -0.13, "asymmetry": 0.0, "isotope": "55Mn", "quadrupole_coupling_size_MHz": 1.01, "highest_NQR_line_MHz": 0.302}, "Rh": {"Vzz_1e21_V_per_m2": 1.54, "asymmetry": 0.0}}}, "structure": {"cell": {"a": 3.907, "c": 15.692}, "sites": [["Mn", "1a", 0, 0, 0], ["Mn", "2g", 0, 0, 0.249], ["Rh", "1b", 0, 0, 0.5], ["Pt", "1c", 0.5, 0.5, 0], ["Pt", "1d", 0.5, 0.5, 0.5], ["Pt", "2h", 0.5, 0.5, 0.2497], ["Pt", "4i", 0, 0.5, 0.1249], ["Pt", "4i", 0, 0.5, 0.3744]], "relaxed_in": "r²SCAN", "starting_structure": "a calculated one from the Alexandria database"}, "ground_state": {"method": "r²SCAN", "program": "our DFT code", "energy_above_hull_meV_per_atom": 10, "magnetic_order": "ferrimagnetic", "kind_of_order_is_decided_in_this_method": false}, "notes_on_the_results": {"notes": ["At Pt1, a coarser mesh of k-points changes the gradient by 10%.", "At Pt5, a coarser mesh of k-points changes the gradient by 22%.", "By Löwdin's projections, Pt1's d orbitals hold 9.01 electrons, and dxy + dx²−y² − (dxz + dyz)/2 − dz² is +0.10, with z along the axis of Vzz; Pt3's d orbitals hold 9.01 electrons, and dxy + dx²−y² − (dxz + dyz)/2 − dz² is +0.10, with z along the axis of Vzz; Pt4's d orbitals hold 9.01 electrons, and dxy + dx²−y² − (dxz + dyz)/2 − dz² is +0.10, with z along the axis of Vzz. These counts move charge from anions to cations, so they compare only between sites with like neighbours, and to about 0.03 electron. A positive imbalance makes Vzz more positive, but uneven p orbitals, which aren't counted, often outweigh it.", "The gradient at Pt1, Pt2, Pt3, Pt4 and Pt5 is what is left of large parts that cancel. In our repeats of gradients over 0.3 × 10²¹ V/m² that passed our other checks, our DFT code's and VASP's sizes differed by over a quarter at 3 of 36 sites of Pd and 12 of 55 of Pt.", "At Mn1, Mn2 and Rh, a coarser mesh of k-points may change the gradient by up to a quarter, or by 0.04 × 10²¹ V/m² where it is small.", "The gradients are those of the magnetic state, whose order, uneven filling of the orbitals or slight distortion can give a site a gradient or an asymmetry that the structure's symmetry forbids. Where it makes a site's atoms differ, the largest is given. Vzz runs from −4.39 to −3.87 at Pt1, from −5.37 to −4.83 at Pt3, from −5.38 to −4.67 at Pt4, from −2.95 to −0.86 at Pt5, from −0.13 to +0.03 at Mn1 and from −0.13 to −0.08 at Mn2. An NQR line leaves out the hyperfine field of that order, which would split it.", "The remaining notes are on the crystal's structure and ground state.", "The magnetic order is undecided, since the lowest states are too close to rank with confidence.", "In its magnetic order, a distortion shifts atoms by up to 0.02 Å, which is averaged out in the structure that is given."]}, "run_times": {"this_property": ["Our DFT code, r²SCAN single point with electric field gradients, 2 runs (32 atoms, spin-polarised, 800 eV cutoff): 4.9 min (128 k-points) and 6.5 min (200 k-points) on 16 vCPUs (Intel Xeon).", "Our DFT code, r²SCAN single point (32 atoms, 576 k-points, spin-polarised): 6.0 min on 16 vCPUs (Intel Xeon).", "Together these used 4.6 vCPU-hours."]}}